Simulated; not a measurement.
{"material": "amorphous Si₆₄B₁₈Mg₁₈ oxide", "family": "silicate glasses and oxynitrides", "design": {"base": "Si", "second": "B", "second_percent": 18, "third": "Mg", "third_percent": 18, "fourth": null, "fourth_percent": 0, "nitrogen": 0}, "nominal_atomic_percent": {"B": 6.59, "Mg": 6.59, "O": 63.37, "Si": 23.44}, "method": "One cell of this glass, which learned potentials quenched from the melt and DFT then relaxed. One cell's values scatter about the glass's. Springs kept the hot anions from pairing. So fast a quench leaves more disorder than a real glass has, and the composition may really crystallise or unmix. VASP then calculated the cells in r²SCAN+rVV10 at one k-point, without spin. A cell counts as relaxed if no force is over 0.15 eV/Å. A learned potential proposes how the ions follow a strain or a field, and directions in which it slides are pinned. That can leave one cell's modulus a fifth too high. The moduli are Voigt's averages, an upper bound. Neighbours are counted within 1.32 times the cation's usual distance to its three nearest anions, and their means are over the cations. The mean bond length averages each kind of bond's median. The formation energy is from the elements' crystals and molecules, whose runs had their own cutoff and k-meshes, with no correction. The electrons' responses are plain r²SCAN's. The spectrum is of independent electrons on a finer mesh, with the empty bands raised by HSE06's shift. Tauc's line is fitted where α is 30,000 to 200,000 per cm, and no gap is given where it ends well below the cells' lowest transitions. The index is at 633 nm, from ε∞ in a finite field, with that spectrum's dispersion.", "check_against_measurements": {"summary": "Against measurements on dense films and bulk glasses of oxides and oxynitrides, this method's mean error, and its root-mean-square error in a change, were: density 1% low and 5% (45 cases); Young's modulus 18% low and 21% (29 cases); index 1% high and 3% (34 cases); dielectric constant κ 3% low and 37% (76 cases); Tauc gap 13% low and 23% (31 cases, and 1 with no value). Over amorphous materials of all sorts, they were 1% high and 2% for 50 bond lengths, and 1% high and 13% for 53 coordination numbers. No formation energy or thermal conductivity was compared.", "properties": {"density": {"bar": "met", "least_change_taken_as_resolved": "12%"}, "Young's modulus": {"bar": "missed, with an error in a change of 21% (23% among films), against a bar of 11% and 64% for predicting no change", "least_change_taken_as_resolved": "26%"}, "refractive index": {"bar": "missed, with an error in a change of 4.1% among films, against a bar of 3.5% and 19% for predicting no change", "least_change_taken_as_resolved": "7%"}, "dielectric constant κ": {"bar": "missed, with an error in a change of 37% (45% among films), against a bar of 15% and 90% for predicting no change", "least_change_taken_as_resolved": "57%"}, "Tauc gap": {"bar": "missed, with an error in a change of 23%, against a bar of 9% and 39% for predicting no change", "least_change_taken_as_resolved": "26%"}, "mean bond length": {"bar": "missed, with an error in a change of 2.7% among films, against a bar of 2% and 22% for predicting no change", "least_change_taken_as_resolved": "4%"}, "mean coordination number": {"bar": "missed, with an error in a change of 13% (15% among films), against a bar of 10% and 69% for predicting no change", "least_change_taken_as_resolved": "17%"}}}, "atoms_in_the_cell": {"B": 8, "Mg": 6, "O": 64, "Si": 23}, "density_g_per_cm3": 2.199, "youngs_modulus_gpa": 49.696, "mean_coordination": 3.784, "mean_bond_length_angstrom": 1.644, "formation_energy_ev_per_atom": -2.838, "static_dielectric_constant": 4.5, "refractive_index": 1.485, "tauc_gap_ev": 7.013, "bulk_modulus_gpa": 37.046, "shear_modulus_gpa": 19.467, "electronic_dielectric_constant": 2.18, "hse06_gap_between_levels_at_gamma_ev": 5.94, "failures": [], "structure_from_the_learned_potential": {"cubic_cell_side_angstrom": 11.316, "positions_angstrom": {"B": [[1.711, 2.569, 10.948], [3.774, 10.947, 6.542], [2.741, 9.134, 5.273], [9.806, 1.323, 6.897], [8.224, 9.112, 4.117], [4.674, 5.597, 5.046], [0.387, 0.513, 3.847], [5.08, 0.404, 10.395]], "Mg": [[9.454, 0.189, 1.86], [2.625, 5.377, 2.78], [3.049, 1.788, 2.165], [7.498, 7.387, 8.786], [6.128, 4.412, 7.562], [5.966, 7.103, 3.155]], "O": [[3.816, 0.029, 10.787], [9.054, 9.423, 5.166], [8.034, 5.52, 0.511], [7.401, 0.811, 1.955], [0.063, 8.489, 10.137], [3.445, 0.767, 7.253], [8.27, 10.155, 3.08], [6.062, 5.501, 2.228], [10.882, 0.832, 2.88], [10.861, 11.088, 9.442], [0.296, 5.946, 9.343], [1.831, 4.3, 8.01], [3.208, 10.602, 1.886], [5.671, 2.036, 6.409], [9.933, 10.441, 0.197], [7.254, 0.116, 7.239], [3.261, 2.751, 5.616], [5.011, 10.854, 5.956], [10.603, 4.226, 7.367], [3.503, 9.349, 4.166], [2.638, 3.442, 3.235], [4.254, 3.303, 8.037], [4.154, 6.227, 4.082], [9.958, 0.003, 6.772], [5.085, 7.199, 10.917], [2.798, 2.966, 10.157], [4.685, 8.312, 2.028], [0.473, 2.949, 10.412], [0.158, 10.759, 4.722], [0.851, 3.397, 5.379], [0.821, 5.541, 3.298], [6.982, 9.136, 8.574], [9.293, 7.121, 9.105], [9.99, 4.724, 4.771], [5.536, 11.253, 9.203], [1.639, 1.209, 4.055], [2.859, 9.954, 6.37], [1.851, 1.908, 0.741], [8.109, 11.306, 9.69], [7.331, 8.159, 4.014], [11.138, 8.958, 6.588], [9.57, 6.036, 2.617], [1.902, 8.076, 5.265], [4.943, 1.794, 2.239], [6.149, 5.989, 8.778], [3.09, 6.329, 1.21], [5.588, 10.462, 3.044], [10.396, 6.579, 0.21], [7.052, 3.186, 1.224], [5.686, 4.649, 11.0], [0.697, 6.373, 6.785], [1.305, 10.541, 0.015], [7.941, 3.951, 7.555], [7.058, 0.597, 4.648], [9.459, 3.856, 9.801], [9.602, 1.894, 8.135], [3.699, 5.41, 9.469], [5.288, 5.063, 5.983], [9.891, 2.2, 5.82], [10.724, 7.243, 4.684], [10.157, 4.02, 0.977], [3.143, 8.783, 0.004], [9.618, 1.613, 11.198], [5.882, 1.222, 11.133]], "Si": [[6.195, 1.829, 1.302], [3.923, 7.539, 0.704], [4.108, 2.195, 6.833], [2.056, 2.736, 4.531], [0.445, 7.665, 5.84], [6.979, 10.686, 8.676], [6.281, 0.561, 6.058], [6.669, 4.752, 0.993], [3.085, 4.009, 8.995], [9.238, 3.498, 8.263], [10.578, 7.057, 9.993], [6.995, 11.173, 3.216], [4.217, 9.694, 2.796], [10.382, 10.134, 5.752], [10.303, 3.108, 10.985], [10.695, 5.879, 3.777], [9.544, 0.263, 10.271], [2.874, 10.337, 0.284], [11.306, 10.002, 10.604], [10.634, 3.63, 5.702], [0.567, 5.281, 7.934], [5.165, 5.837, 10.046], [9.538, 5.544, 1.086]]}}, "structure_relaxed_by_dft": {"cubic_cell_side_angstrom": 11.284, "positions_angstrom": {"B": [[1.739, 2.555, 10.967], [3.8, 10.894, 6.542], [2.746, 9.093, 5.271], [9.765, 1.307, 6.906], [8.213, 9.077, 4.115], [4.621, 5.586, 5.042], [0.414, 0.48, 3.844], [5.056, 0.425, 10.32]], "Mg": [[9.434, 0.146, 1.856], [2.6, 5.37, 2.768], [3.063, 1.766, 2.208], [7.477, 7.387, 8.727], [6.103, 4.396, 7.54], [5.955, 7.088, 3.144]], "O": [[3.789, 0.027, 10.681], [9.051, 9.417, 5.149], [7.982, 5.529, 0.499], [7.394, 0.784, 1.905], [0.052, 8.463, 10.068], [3.454, 0.752, 7.238], [8.253, 10.108, 3.058], [6.006, 5.479, 2.212], [10.845, 0.792, 2.897], [10.841, 11.077, 9.406], [0.308, 5.914, 9.318], [1.816, 4.235, 8.001], [3.223, 10.609, 1.855], [5.638, 2.054, 6.345], [9.891, 10.399, 0.179], [7.283, 0.196, 7.2], [3.196, 2.765, 5.646], [5.041, 10.814, 5.953], [10.559, 4.199, 7.351], [3.454, 9.364, 4.138], [2.65, 3.444, 3.24], [4.255, 3.282, 8.04], [4.129, 6.226, 4.067], [9.963, 11.279, 6.771], [5.085, 7.183, 10.896], [2.82, 2.978, 10.18], [4.656, 8.286, 2.025], [0.499, 2.972, 10.459], [0.219, 10.702, 4.736], [0.786, 3.354, 5.334], [0.784, 5.5, 3.278], [7.0, 9.15, 8.488], [9.267, 7.058, 9.044], [9.912, 4.723, 4.765], [5.534, 11.263, 9.123], [1.667, 1.196, 4.025], [2.901, 9.88, 6.385], [1.89, 1.843, 0.763], [8.08, 0.024, 9.67], [7.315, 8.121, 4.031], [11.126, 8.908, 6.596], [9.506, 6.065, 2.614], [1.919, 8.023, 5.259], [4.961, 1.757, 2.266], [6.134, 5.988, 8.739], [3.047, 6.32, 1.182], [5.586, 10.406, 3.036], [10.35, 6.577, 0.204], [7.034, 3.178, 1.204], [5.648, 4.625, 10.948], [0.703, 6.306, 6.746], [1.286, 10.497, 0.025], [7.908, 3.912, 7.558], [7.051, 0.618, 4.6], [9.458, 3.864, 9.799], [9.59, 1.878, 8.156], [3.675, 5.42, 9.425], [5.209, 5.046, 5.993], [9.783, 2.193, 5.828], [10.694, 7.228, 4.672], [10.1, 4.03, 1.018], [3.149, 8.78, 11.274], [9.608, 1.617, 11.187], [5.842, 1.234, 11.086]], "Si": [[6.186, 1.815, 1.286], [3.903, 7.527, 0.694], [4.087, 2.193, 6.82], [2.034, 2.733, 4.521], [0.459, 7.62, 5.829], [6.985, 10.701, 8.617], [6.286, 0.59, 6.017], [6.629, 4.737, 0.976], [3.081, 3.995, 8.988], [9.211, 3.483, 8.271], [10.547, 7.024, 9.946], [6.983, 11.137, 3.183], [4.196, 9.679, 2.78], [10.387, 10.095, 5.755], [10.284, 3.117, 10.998], [10.632, 5.865, 3.768], [9.523, 0.287, 10.235], [2.862, 10.336, 0.259], [11.269, 9.97, 10.555], [10.546, 3.608, 5.682], [0.565, 5.234, 7.911], [5.146, 5.832, 10.003], [9.482, 5.555, 1.088]]}}, "run_times": ["melt and quench on the learned potential PET-MAD-S 1.6 (with VASP's single points, to correct its pressure), 6 runs (96 to 101 atoms): 6,143 to 8,176 s each on 4 vCPUs (AMD EPYC).", "r²SCAN+rVV10 relaxation in VASP, 6 runs (96 to 101 atoms): 278 to 1,565 s each on 16 vCPUs (AMD EPYC).", "r²SCAN response to a field in VASP, 4 runs (96 to 101 atoms): 1,213 to 2,446 s each on 16 vCPUs (AMD EPYC).", "r²SCAN+rVV10 force constants in VASP, 4 runs (96 to 101 atoms): 488 to 640 s each on 16 vCPUs (AMD EPYC).", "r²SCAN+rVV10 elastic constants in VASP, with no result: 855 s on 16 vCPUs (Intel Xeon).", "HSE06 levels in VASP, 4 runs (96 to 101 atoms): 132 to 167 s each on 16 vCPUs (AMD EPYC).", "r²SCAN optical spectrum in VASP, 4 runs (96 to 101 atoms): 522 to 579 s each on 16 vCPUs (AMD EPYC).", "r²SCAN response to a field in VASP (again, by damped steps, as the Born charges had missed their sum rule), 2 runs (96 to 101 atoms): 2,267 to 4,014 s each on 16 vCPUs (AMD EPYC).", "r²SCAN+rVV10 elastic constants in VASP, 5 runs (96 to 101 atoms): 710 to 1,449 s each on 16 vCPUs (AMD EPYC, Intel Xeon)."]}